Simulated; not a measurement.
{"formula": "Rb3Nb2AsSe11", "space_group": "Cc", "property": "relaxed structure and ground state", "method": {"name": "MS2", "program": "VASP 6.6.1", "in_general": "The crystal is relaxed with density functional theory in VASP, a plane-wave PAW code, using MS2, a meta-GGA functional, with spin. DFT starts from a learned potential's guess (PET-MAD or PET-OMat) where that lies near the starting structure, and from the starting structure too where the guess goes far. A few collinear magnetic orders are tried wherever a moment survives, and the relaxation keeps the starting symmetry unless such an order lowers it. All this is at 0 K, for perfectly ordered crystals, without zero-point energy, spin–orbit coupling, a Hubbard U or long-range dispersion forces. VASP gives the energies, forces and stresses, and our own optimiser moves the atoms and the cell, with the stress corrected for the finite cutoff. In our tests, runs on one structure settled in states up to 0.17 eV per atom apart, and volumes were up to 8% too small."}, "structure": {"cell": {"a": 15.133, "b": 13.594, "c": 10.086, "beta": 98.78}, "sites": [["Rb", "4a", 0, 0.0683, 0], ["Rb", "4a", 0.1109, 0.4197, 0.7591], ["Rb", "4a", 0.2512, 0.0736, 0.665], ["Nb", "4a", 0.1994, 0.2288, 0.2728], ["Nb", "4a", 0.3835, 0.2985, 0.0881], ["As", "4a", 0.4651, 0.1635, 0.8213], ["Se", "4a", 0.0332, 0.1652, 0.6727], ["Se", "4a", 0.0889, 0.3061, 0.0807], ["Se", "4a", 0.1161, 0.3407, 0.4289], ["Se", "4a", 0.133, 0.0813, 0.3306], ["Se", "4a", 0.2073, 0.2082, 0.0164], ["Se", "4a", 0.2964, 0.4601, 0.0259], ["Se", "4a", 0.3022, 0.4033, 0.248], ["Se", "4a", 0.3264, 0.2551, 0.4763], ["Se", "4a", 0.3678, 0.1683, 0.2909], ["Se", "4a", 0.3976, 0.3203, 0.8329], ["Se", "4a", 0.3955, 0.1099, 0.0117]], "relaxed_in": "MS2", "starting_structure": "a measured one from the Crystallography Open Database", "before_relaxation": {"space_group": "Cc", "cell": {"a": 15.111, "b": 13.242, "c": 10.041, "beta": 99.77}, "sites": [["Rb", "4a", 0, 0.0679, 0], ["Rb", "4a", 0.1149, 0.4234, 0.7541], ["Rb", "4a", 0.2502, 0.0785, 0.6734], ["Nb", "4a", 0.2013, 0.2259, 0.2726], ["Nb", "4a", 0.3851, 0.2929, 0.0881], ["As", "4a", 0.4683, 0.157, 0.822], ["Se", "4a", 0.0344, 0.1689, 0.6731], ["Se", "4a", 0.0906, 0.3072, 0.0764], ["Se", "4a", 0.1208, 0.3407, 0.4305], ["Se", "4a", 0.131, 0.0796, 0.3308], ["Se", "4a", 0.2054, 0.2043, 0.0143], ["Se", "4a", 0.2986, 0.4602, 0.025], ["Se", "4a", 0.3064, 0.4039, 0.2467], ["Se", "4a", 0.3319, 0.2492, 0.4788], ["Se", "4a", 0.3697, 0.1599, 0.2932], ["Se", "4a", 0.3976, 0.3171, 0.8299], ["Se", "4a", 0.4001, 0.0993, 0.0108]]}}, "values": {"volume_Å3_per_atom": 30.16, "density_g_per_cm3": 4.49, "formation_energy_eV_per_atom": -0.798, "band_gap_eV": 1.49, "least_direct_gap_eV": 1.56, "magnetic_order": "none"}, "measured": ["Measured at an unlisted temperature: a = 15.111 Å, b = 13.242 Å, c = 10.041 Å and β = 99.77° (Do and Kanatzidis, Journal of Alloys and Compounds 381, 41, 2004; COD 1536471). The relaxed volume is 3.6% larger. In the measured cell, the relaxed fractional coordinates put every atom within 0.15 Å of its measured place."], "notes_on_the_results": {"notes": ["Relaxed Rb₃Nb₂AsSe₁₁: space group Cc, 34 atoms in the primitive cell, 30.16 Å³ per atom, 4.49 g/cm³", "Neighbours: Rb1 has 11 Se at 3.46 to 4.19 Å [1 more Se at 4.47 Å]. Rb2 has 10 Se at 3.51 to 4.13 Å and 1 As at 4.08 Å [1 more Se at 4.26 Å]. Rb3 has 10 Se at 3.37 to 4.23 Å and 1 As at 3.59 Å [2 more Se at 4.59 to 4.64 Å]. Nb1 has 7 Se at 2.36 to 2.87 Å [distorted NbSe₇ pentagonal bipyramid]. Nb2 has 7 Se at 2.35 to 2.92 Å [distorted NbSe₇ pentagonal bipyramid]. As has 3 Se (1 at 2.37, 1 at 2.38 and 1 at 2.44 Å) and 2 Rb at 3.59 and 4.08 Å. Se1 and Se4 have 1 Nb at 2.35 to 2.36 Å and 4 Rb at 3.37 to 3.71 Å. Se2 has 1 Se at 2.40 Å, 1 Nb at 2.58 Å (Se–Se–Nb 63°) and 3 Rb (1 at 3.55, 1 at 3.65 and 1 at 4.13 Å). Se3 has 1 As at 2.38 Å, 1 Nb at 2.64 Å (As–Se–Nb 103°) and 2 Rb at 3.51 and 3.68 Å. Se5 has 1 Se at 2.40 Å, 2 Nb at 2.62 and 2.92 Å and 4 Rb (1 at 3.65, 1 at 4.00 and 2 at 4.13 Å). Se6 and Se8 have 1 Se at 2.36 to 2.37 Å, 1 Nb at 2.59 to 2.61 Å (Se–Se–Nb 63 to 64°) and 2 Rb at 3.42 to 3.62 Å. Se7 and Se9 have 1 Se at 2.36 to 2.37 Å, 2 Nb at 2.60 to 2.87 Å and 2 Rb at 3.64 to 3.93 Å. Se10 and Se11 have 1 As at 2.37 to 2.44 Å, 1 Nb at 2.63 to 2.69 Å (As–Se–Nb 90 to 93°) and 3 Rb at 3.80 to 4.23 Å. The shortest Nb–Nb distance is 3.70 Å.", "Formation energy: −0.798 eV per atom, from bcc Rb (space group Im-3m), bcc Nb (space group Im-3m), grey As (space group R-3m) and trigonal Se (space group P3_121).", "Magnetism: no moments survive from a start with parallel spins.", "Band gap (MS2): 1.49 eV, indirect, from Γ to a point near k = (0.89, 0, −0.56). The least direct gap is 1.56 eV, at a point near k = (0.73, 0, 0.42). Here k is in the reciprocal axes of the conventional cell."]}, "run_times": {"this_calculation": ["The learned potential PET-MAD, first guess at the structure, which DFT may not use (34 atoms): 11 s on 4 vCPUs (AMD EPYC).", "VASP, MS2 single point, 2 runs (34 atoms): 8.4 min (9 k-points, spin-polarised, light settings) and 28 min (24 k-points) on 16 vCPUs.", "The learned potential PET-OMat, finite-difference Hessian to precondition DFT's relaxation (34 atoms): 16 s on 4 vCPUs (Intel Xeon).", "VASP, MS2 relaxation (34 atoms, 9 k-points, 4 steps): 30 min on 16 vCPUs (AMD EPYC).", "VASP, MS2 single point with band energies (34 atoms, 12 k-points, bands at 85 k-points): 2.4 h on 16 vCPUs (AMD EPYC).", "Together these used 56 vCPU-hours."]}}